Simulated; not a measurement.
{"formula": "C12H14N2O3S3", "space_group": "P-1", "property": "refractive index and optical absorption", "method": {"name": "r²SCAN+rVV10 by independent particles, moved to HSE06's gap, without excitons, local fields, phonons or spin–orbit coupling", "program": "dft", "known_error": "In our tests on three crystals of molecules or rare-gas atoms the refractive index was 6 to 9% too high, partly because their relaxed cells are denser than the measured ones."}, "notes": ["Local fields, which are strong in a molecule or a molecular ion, would lower the index most along its bonds, and can halve the birefringence, though they hardly changed a carbonate's.", "The onsets rest on HSE06's gap, which is too narrow in such crystals, and leave out excitons, which lower a real edge and so take back much of that error, or reverse it. In our two tests, that gap lay 0.3 and 0.4 eV above the measured edge of absorption.", "Coordinates of k are in the reciprocal axes of the conventional cell.", "The remaining notes are on the crystal's structure and ground state.", "In a crystal of molecules, the gap in r²SCAN+rVV10 was typically 35 to 45% narrower than by G₀W₀ in our tests."], "values": {"refractive_index_at_long_wavelengths": 1.84, "electronic_permittivity": 3.37, "refractive_index_at_589_nm": 1.9, "refractive_index_at_589_nm_by_polarisation": {"nearly perpendicular to the bc plane": 1.63, "at 34° from b": 1.92, "at 51° from c": 2.12}, "birefringence_at_long_wavelengths": 0.398, "birefringence_at_589_nm": 0.491, "abbe_number": 16, "onset_of_direct_absorption_at_1_per_μm_eV": 3.51, "onset_above_band_gap_eV": 0.11, "onset_of_direct_absorption_at_10_per_μm_eV": 3.71, "direct_absorption_at_589_nm_per_μm": 0, "efficiency_of_an_ideal_solar_cell_0.5_μm_thick_by_direct_absorption_percent": 1.1}, "structure": {"cell": {"a": 7.255, "b": 9.469, "c": 10.527, "alpha": 73.58, "beta": 72.06, "gamma": 89.95}, "sites": [["C", "2i", 0.1472, 0.4406, 0.1351], ["C", "2i", 0.1856, 0.8638, 0.8606], ["C", "2i", 0.2253, 0.0086, 0.6113], ["C", "2i", 0.2311, 0.1447, 0.6563], ["C", "2i", 0.2361, 0.3612, 0.4373], ["C", "2i", 0.237, 0.2944, 0.5737], ["C", "2i", 0.2376, 0.1373, 0.7862], ["C", "2i", 0.2449, -0.0006, 0.8957], ["C", "2i", 0.2482, 0.3985, 0.6452], ["C", "2i", 0.2511, 0.5905, 0.4627], ["C", "2i", 0.2565, 0.8053, 0.2212], ["C", "2i", 0.2886, 0.8781, 0.7069], ["H", "2i", 0.0037, 0.3794, 0.1827], ["H", "2i", 0.0277, 0.8539, 0.8817], ["H", "2i", 0.0778, 0.9824, 0.6113], ["H", "2i", 0.1208, 0.7554, 0.2221], ["H", "2i", 0.1524, 0.5372, 0.1705], ["H", "2i", 0.1524, 0.0018, 0.9988], ["H", "2i", 0.1948, 0.4698, 0.0214], ["H", "2i", 0.2217, 0.7643, 0.9277], ["H", "2i", 0.2645, 0.7762, 0.6826], ["H", "2i", 0.2662, 0.9246, 0.175], ["H", "2i", 0.3189, 0.0299, 0.5033], ["H", "2i", 0.3808, 0.7594, 0.1628], ["H", "2i", 0.3935, 0.993, 0.9013], ["H", "2i", 0.4456, 0.8959, 0.6864], ["O", "2i", 0.2241, 0.2701, 0.3583], ["O", "2i", 0.3051, 0.1904, 0.1529], ["O", "2i", 0.5015, 0.4065, 0.1491], ["N", "2i", 0.2406, 0.5047, 0.3826], ["N", "2i", 0.2555, 0.5443, 0.5935], ["S", "2i", 0.2517, 0.3103, 0.8124], ["S", "2i", 0.2588, 0.7822, 0.3957], ["S", "2i", 0.3168, 0.3254, 0.1872]], "relaxed_in": "r²SCAN+rVV10", "starting_structure": "a measured one from the Crystallography Open Database"}, "ground_state": {"method": "r²SCAN+rVV10", "program": "dft", "energy_above_hull_meV_per_atom": 206, "magnetic_order": "none"}, "notes_on_the_results": {"notes": ["Every transition is moved up by 0.71 eV, which makes the least direct gap 3.46 eV, as in HSE06. The band gap in HSE06 is 3.40 eV, and without phonons nothing is absorbed between the two.", "The transition across r²SCAN+rVV10's least direct gap, at the zone-boundary point k = (0.5, 0.5, 0.5), is forbidden or nearly so: its Kane energy 2|p|²/m is under 0.01 eV. The first transition at that point whose mean Kane energy is 1 eV or more lies 0.59 eV higher.", "Some polarisation reaches 1 per μm at 3.48 eV, and at 4.01 eV all of them do, a spread of 0.53 eV. The first polarisation lies at 41° from c and the last at 36° from a, 78° apart.", "Up to 10 eV, the mean ε₂, smoothed by 0.1 eV, has 5 peaks, of which the lowest in energy and the most prominent are 4.2 at 4.1 eV, 2.2 at 4.6 eV, 2.7 at 5.6 eV and 1.6 at 6.6 eV."]}, "run_times": {"this_property": ["HSE06 single point with band energies (68 atoms, 16 k-points, bands at 4 k-points): 93 s on 32 vCPUs (Intel Xeon).", "r²SCAN+rVV10 single point with independent-particle optics (68 atoms, 36 k-points, 269 bands, k·p interpolation between the k-points): 99 s on 16 vCPUs (Intel Xeon).", "r²SCAN+rVV10 single point with independent-particle optics (68 atoms, 36 k-points, 1 k-point for the optics, 94 empty bands): 51 s on 16 vCPUs (Intel Xeon).", "Together these used 90 vCPU-minutes."]}}